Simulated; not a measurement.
{"formula": "InSb", "space_group": "F-43m", "property": "a first look at the phonon spectrum and its stability", "method": {"name": "harmonic phonons in a learned potential, starting from the crystal as relaxed in r²SCAN+rVV10", "program": "the learned potential PET-OMat", "settings": {"potential": "PET-OMat"}, "run_in": "PET-OMat", "by_quantity": ["standard entropy: PET-OMat, harmonic, on a structure that the potential relaxed and DFT didn't, at 298 K", "heat capacity: PET-OMat, harmonic, at constant volume, on a structure that the potential relaxed and DFT didn't, at 298 K", "highest phonon at Γ without LO–TO splitting: PET-OMat, harmonic, on a structure that the potential relaxed and DFT didn't"], "in_general": "The potential, and not DFT, relaxes the crystal. Force constants come from moving each atom in a supercell. A potential has no electric fields or spins, so the LO–TO splitting is missing. In PET-MAD, 14 of 217 non-magnetic crystals known at room temperature have imaginary modes, and nine in ten of the stable ones' entropies lie within 8% of measured ones (CRC Handbook; Robie and Hemingway, 1995). The potential gives the forces, and no DFT is run. Our own scripts relax the crystal, and find the force constants and frequencies at the calculated wavevectors. phonopy interpolates, and the scripts sum over its modes."}, "notes": ["Dispersion: every mode's frequency in cm⁻¹ along three lines from Γ, in the reciprocal axes of the conventional cell, up to the wave that doubles the primitive cell. A point with * is interpolated."], "values": {"has_no_imaginary_phonon_by_a_learned_potential": true, "lowest_optical_phonon_at_Γ_(negative_if_imaginary)_by_a_learned_potential_in_cm⁻¹": 161, "highest_phonon_at_Γ_without_the_LO_shift_by_a_learned_potential_in_cm⁻¹": 161, "lowest_phonon_among_the_waves_that_double_the_cell_(negative_if_imaginary)_by_a_learned_potential_in_cm⁻¹": 23, "most_imaginary_phonon_(negative_or_0_if_there_is_none)_by_a_learned_potential_in_cm⁻¹": 0, "top_of_the_phonon_spectrum_by_a_learned_potential_in_cm⁻¹": 171, "mean_phonon_frequency_by_a_learned_potential_in_cm⁻¹": 107, "ratio_of_the_lowest_phonon_gap's_upper_edge_to_its_lower_(1_if_there_is_no_gap)_by_a_learned_potential": 1, "zero-point_energy_by_a_learned_potential_in_meV_per_atom": 19.9, "vibrational_entropy_at_298_K_by_a_learned_potential_in_J/(K·mol_of_atoms)": 46.3, "harmonic_heat_capacity_at_298_K_by_a_learned_potential_in_J/(K·mol_of_atoms)": 24.3}, "structure": {"cell": {"a": 6.522}, "sites": [["In", "4a", 0, 0, 0], ["Sb", "4c", 0.25, 0.25, 0.25]], "relaxed_in": "r²SCAN+rVV10", "starting_structure": "a measured one from the Crystallography Open Database"}, "notes_on_the_results": {"notes": ["Harmonic phonons in the learned potential PET-OMat, which learned PBE, from moving each atom in a supercell at least 22 Å across. The potential itself relaxed the crystal, to 36.47 Å³ per atom, and every value here is for that structure, which DFT didn't relax. The potential has no electric fields, so a polar insulator's LO–TO splitting is missing, and the top of its spectrum may be too low.", "Stability: no mode is imaginary at the wavevectors that were calculated, and the interpolation finds none between them, though it can miss a weak instability to a uniform strain.", "At Γ the optical modes are at 161 (×3) cm⁻¹. The whole spectrum's top is 171 cm⁻¹.", "On the zone's boundary, where a wave doubles the cell, the lowest mode at each point is 23 cm⁻¹ at L and 32 cm⁻¹ at X. The softest has 52% of its kinetic energy on In and 48% on Sb, and moves the atoms mostly across the wavevector.", "The spectrum has no gap wider than 6 cm⁻¹.", "The mean frequency is 107 cm⁻¹. By element it is 102 for In and 112 for Sb. At 298 K the root-mean-square displacement along one axis is 0.147 Å for In and 0.133 Å for Sb.", "The zero-point energy is 19.9 meV per atom, and the vibrational free energy, with it, is −64 meV per atom at 298 K, −239 at 600 K and −531 at 1000 K. At 298 K the entropy is 46.3 and the heat capacity at constant volume 24.3 J/(K·mol of atoms), which is 97% of 3R. These leave out anharmonicity, thermal expansion and any part of the electrons or spins.", "Along (ζ, 0, 0), ζ = 0: 0 (×3), 161 (×3); ζ = 1/4*: 25 (×2), 37, 160 (×2), 168; ζ = 1/2: 34 (×2), 75, 156 (×2), 170; ζ = 3/4*: 32 (×2), 108, 155 (×2), 157; ζ = 1: 32 (×2), 134, 138, 155 (×2).", "Along (ζ, ζ, 0), ζ = 0: as above; ζ = 1/4: 21, 34, 56, 158, 159, 170; ζ = 1/2: 33, 54, 93, 145, 156, 164; ζ = 3/4: 33, 55, 123, 130, 155, 161; ζ = 1: 32 (×2), 134, 138, 155 (×2).", "Along (ζ, ζ, ζ), ζ = 0: as above; ζ = 1/8*: 17 (×2), 38, 161 (×2), 166; ζ = 1/4*: 24 (×2), 73, 159 (×2), 166; ζ = 3/8*: 23 (×2), 106, 153, 159 (×2); ζ = 1/2: 22 (×2), 124, 142, 158 (×2)."]}, "run_times": {"this_calculation": ["The learned potential PET-OMat, relaxation, and finite-displacement phonons in a supercell (256 atoms, 12 displacements): 12 s on 4 vCPUs (AMD EPYC).", "phonopy, phonon spectrum and thermal properties from given force constants (2 atoms): 1 s on 4 vCPUs (AMD EPYC).", "phonopy, phonon dispersion from given force constants (2 atoms): 1 s on 4 vCPUs (AMD EPYC).", "Together these used 56 vCPU-seconds."]}}